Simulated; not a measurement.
{"formula": "Rb2NaAlAs2", "space_group": "Ibam", "property": "phonon spectrum", "method": {"name": "harmonic phonons by finite displacements in r²SCAN+rVV10", "program": "The DFT code for the forces and phonopy 4.13 for the interpolation, with our own scripts for the force constants and sums", "known_error": "In our tests of r²SCAN on insulators without moments, the highest optical frequency at Γ, without any longitudinal shift, was typically 1.3% from the measured one (91 crystals) and the entropy at 298 K 1.2% (62), with nine in ten within about 6 and 4%, but one soft polar mode was 30% too low."}, "notes": ["The force constants are from frozen waves at 5 distinct wavevectors, on a superlattice that is at least 13 Å across.", "The LO–TO splitting is from Born charges and ε∞ found by perturbation theory with r²SCAN.", "The sums over the modes are given whether or not the crystal survives to each temperature, and leave out anharmonicity and thermal expansion.", "An instability between the calculated wavevectors could be missed, as could a weak one to a uniform strain.", "The Debye temperature is that of a Debye spectrum with the same mean frequency, and can lie far from the usual one, which rests on the sound waves.", "The dispersion's lines are in the reciprocal axes of the conventional cell, and run from Γ up to the wave that doubles the primitive cell. A point with * is interpolated, which is least sure for the lowest branches, and can make a real mode imaginary. At ζ = 0 the longitudinal modes have their shift for that direction.", "Wavevectors q are in the reciprocal axes of the conventional cell. After ≡ comes the shortest equivalent one.", "The remaining notes are on the crystal's structure and ground state.", "The gap in r²SCAN+rVV10 is typically 20 to 30% too narrow, by our tests."], "values": {"has_imaginary_modes": false, "highest_frequency_cm-1": 334, "optical_frequencies_at_gamma_cm-1": [63, 64, 64, 66, 67, 69, 77, 79, 81, 88, 90, 101, 111, 116, 121, 125, 130, 130, 148, 149, 165, 172, 178, 180, 186, 204, 223, 256, 261, 264, 320, 322, 329], "frequencies_at_zone_boundary_cm-1": {"q = (0, 0, 1) ≡ (0, 1, 0)": [25, 26, 54, 56, 56, 58, 60, 73, 76, 77, 84, 87, 87, 93, 103, 104, 115, 117, 124, 130, 136, 147, 149, 165, 172, 178, 181, 186, 204, 223, 256, 261, 264, 325, 329, 333], "q = (1/2, 1/2, 0)": [42, 50, 51, 57, 58, 63, 66, 69, 71, 77, 77, 82, 83, 94, 100, 112, 113, 113, 128, 132, 140, 152, 153, 158, 161, 174, 183, 200, 222, 223, 254, 254, 264, 315, 326, 334], "q = (0, 1/2, 1/2)": [51, 51, 55, 55, 60, 60, 70, 70, 74, 74, 83, 83, 94, 94, 99, 99, 115, 115, 124, 124, 140, 140, 168, 168, 171, 171, 196, 196, 198, 198, 261, 261, 313, 313, 322, 322], "q = (1/2, 0, 1/2)": [55, 55, 58, 58, 65, 65, 67, 67, 70, 70, 78, 78, 100, 100, 103, 103, 105, 105, 113, 113, 150, 150, 166, 166, 185, 185, 190, 190, 202, 202, 260, 260, 305, 305, 323, 323]}, "dispersion_cm-1": {"(ζ, 0, 0)": {"ζ = 0": [0, 0, 0, 63, 64, 66, 66, 67, 69, 77, 79, 81, 88, 97, 101, 111, 116, 123, 125, 130, 130, 148, 149, 165, 172, 178, 180, 186, 223, 225, 256, 261, 264, 322, 328, 329], "ζ = 1/2*": [41, 49, 56, 57, 60, 60, 66, 67, 72, 77, 77, 79, 83, 94, 102, 110, 113, 115, 129, 131, 139, 151, 153, 158, 161, 174, 183, 200, 222, 222, 254, 254, 264, 316, 326, 334], "ζ = 1": [25, 26, 54, 56, 56, 58, 60, 73, 76, 77, 84, 87, 87, 93, 103, 104, 115, 117, 124, 130, 136, 147, 149, 165, 172, 178, 181, 186, 204, 223, 256, 261, 264, 325, 329, 333]}, "(0, ζ, 0)": {"ζ = 0": [0, 0, 0, 63, 64, 64, 66, 67, 69, 79, 80, 81, 88, 90, 111, 116, 121, 124, 125, 130, 130, 148, 149, 165, 172, 178, 180, 186, 204, 223, 256, 261, 264, 320, 329, 329], "ζ = 1/2*": [16, 16, 35, 59, 60, 60, 63, 70, 72, 82, 83, 85, 86, 91, 108, 112, 117, 118, 124, 130, 134, 148, 149, 165, 172, 178, 180, 186, 204, 223, 256, 260, 265, 322, 329, 331], "ζ = 1": [25, 26, 54, 56, 56, 58, 60, 73, 76, 77, 84, 87, 87, 93, 103, 104, 115, 117, 124, 130, 136, 147, 149, 165, 172, 178, 181, 186, 204, 223, 256, 261, 264, 325, 329, 333]}, "(0, 0, ζ)": {"ζ = 0": [0, 0, 0, 63, 64, 64, 66, 67, 69, 77, 79, 88, 89, 90, 101, 111, 116, 121, 125, 130, 130, 148, 153, 165, 172, 178, 180, 186, 204, 223, 256, 261, 315, 320, 322, 329], "ζ = 1/2*": [49, 49, 55, 58, 60, 61, 70, 70, 72, 79, 80, 84, 88, 97, 101, 102, 112, 116, 123, 124, 140, 141, 167, 168, 171, 171, 196, 196, 198, 198, 261, 262, 313, 318, 319, 321], "ζ = 1": [25, 26, 54, 56, 56, 58, 60, 73, 76, 77, 84, 87, 87, 93, 103, 104, 115, 117, 124, 130, 136, 147, 149, 165, 172, 178, 181, 186, 204, 223, 256, 261, 264, 325, 329, 333]}}, "density_of_states": {"bin_width_cm-1": 20, "percent_of_modes": [0, 2, 11, 18, 9, 12, 6, 5, 9, 7, 4, 1, 4, 3, 1, 3, 6]}, "mean_frequency_cm-1": 143, "mean_frequency_by_element_cm-1": {"Rb": 73, "Na": 177, "Al": 268, "As": 135}, "debye_temperature_of_the_mean_frequency_K": 275, "widest_gap_cm-1": 29, "branch_groups": [{"branches": 30, "range_cm-1": [0, 225], "kinetic_energy_percent": {"Rb": 40, "As": 37, "Na": 20}}, {"branches": 6, "range_cm-1": [254, 334], "kinetic_energy_percent": {"Al": 85, "As": 13}}], "zero_point_energy_meV_per_atom": 26.7, "vibrational_free_energy_meV_per_atom": {"50 K": 26, "100 K": 20, "200 K": -4, "298 K": -40, "600 K": -191, "1000 K": -452}, "vibrational_entropy_J_per_K_mol_atoms": {"50 K": 6.1, "100 K": 15.8, "200 K": 29.8, "298 K": 39.1, "600 K": 56.0, "1000 K": 68.7}, "isochoric_heat_capacity_J_per_K_mol_atoms": {"50 K": 10.2, "100 K": 17.6, "200 K": 22.4, "298 K": 23.7, "600 K": 24.6, "1000 K": 24.8}, "isochoric_specific_heat_at_298_K_J_per_g_K": 0.384, "mean_on_site_force_constant_N_per_m": {"Rb": 29, "Na": 45, "Al": 123, "As": 95}, "rms_displacement_along_one_axis_at_298_K_Å": {"Rb": 0.147, "Na": 0.133, "Al": 0.104, "As": 0.109}, "rms_displacement_along_one_axis_at_0_K_Å": {"Rb": 0.055, "Na": 0.068, "Al": 0.054, "As": 0.046}, "rms_displacement_by_axis_at_298_K_Å": {"Rb": {"a": 0.152, "b": 0.141, "c": 0.147}, "Na": {"a": 0.123, "b": 0.15, "c": 0.125}, "Al": {"a": 0.104, "b": 0.109, "c": 0.099}, "As": {"a": 0.108, "b": 0.118, "c": 0.1}}}, "structure": {"cell": {"a": 6.785, "b": 15.429, "c": 6.514}, "sites": [["Rb", "8j", 0.2303, 0.1751, 0], ["Na", "4a", 0, 0, 0.25], ["Al", "4b", 0.5, 0, 0.25], ["As", "8j", 0.2012, 0.4104, 0]], "relaxed_in": "r²SCAN+rVV10", "starting_structure": "a calculated one, made by putting other elements into a structure from the Materials Project or the Crystallography Open Database and relaxing it with the learned potential PET-OMat"}, "ground_state": {"method": "r²SCAN+rVV10", "program": "dft", "energy_above_hull_meV_per_atom": 0, "magnetic_order": "none"}, "notes_on_the_results": {"notes": ["The optical frequencies at Γ are without the shift of the longitudinal modes, which takes none above the highest.", "The zone's boundary is listed only where a wave doubles the cell. The softest mode there has 47% of its kinetic energy on As and 37% on Rb, and moves the atoms mostly along a."]}, "run_times": {"this_property": ["r²SCAN+rVV10 single point (12 atoms, 72 k-points): 7 s on 4 vCPUs (AMD EPYC).", "r²SCAN+rVV10 single point, 48 runs: from 7 s (12 atoms, 72 k-points) to 46 s (24 atoms, 36 k-points) on 16 vCPUs, summing to 16 min.", "r²SCAN DFPT permittivity and Born charges with their ground state (12 atoms, 48 k-points, further k-points of its own for the field's response): 73 s on 16 vCPUs (Intel Xeon).", "phonopy, phonon spectrum and thermal properties from given force constants (12 atoms): 8 s on 4 vCPUs (Intel Xeon).", "phonopy, phonon density of states from given force constants (12 atoms): 4 s on 4 vCPUs (Intel Xeon).", "phonopy, phonon dispersion from given force constants (12 atoms): 2 s on 4 vCPUs (Intel Xeon).", "Together these used 4.5 vCPU-hours."]}}